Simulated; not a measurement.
{"series": "Exchange of hydroxide, oxide or water for HF, to give Ti(IV) with n × fluoride, at a net charge of −2", "what_changes": "the number of ligands, n", "about": "These values are gathered from the members' own records, and the series may have further members that aren't given here. A pair of members is compared in the methods that have both. The methods disagree on it if two put it in opposite orders, each by more than any stated margin, and it's otherwise too close to tell if one is within that margin. Signs are counted likewise. A percentage is null where the mean size is within the margin. Agreement between methods doesn't show that they're right.", "quantities": [{"quantity": "log₁₀ K of exchange, with 12 outer waters", "methods_and_checks": ["Single points in def2-TZVPD and SMD water, with any CCSD(T) in a local approximation (DLPNO) and near its basis limit, on B3LYP-D4's structures and vibrations of the lowest forms that a learned potential proposed, at 25 °C. Any CCSD(T) has ωB97M-V's outer waters. All methods share their arrangements, which scatter by about 6 kJ/mol a solute, so small differences between members may be chance. We found too few measured constants of this sort to check it. As a rough guide, this is the check of our binding constants. Against 553 binding constants that were measured, or follow from measured constants, ωB97M-V's values with 12 outer waters were 2.5 powers of ten off on average (50% of their mean size), with a mean error of +1.8.", "The local approximation can err more for a metal's oxo ions than for other species. On seven such reactions it was within 0.04 eV of canonical CCSD(T) for four, and off by 1.0, 2.2 and 2.3 powers of ten for the rest, the last being for HMnO₄'s pKa with no outer waters, which it puts at −2.0 against the canonical −4.3 (about 50% off)."], "members": [{"member": "n = 1", "note": "[TiO(OH)₄]²⁻ + HF ⇌ [TiOF(OH)₃]²⁻ + H₂O.", "ωB97M-V": 8.8, "PBE0-D3(BJ)": 8.5, "r²SCAN-D4": 7.5, "CCSD(T)": 8.4}, {"member": "n = 2", "note": "[TiOF(OH)₃]²⁻ + HF ⇌ [TiOF₂(OH)₂]²⁻ + H₂O.", "ωB97M-V": 8.9, "PBE0-D3(BJ)": 7.6, "r²SCAN-D4": 7.5, "CCSD(T)": 8.4}, {"member": "n = 3", "note": "[TiOF₂(OH)₂]²⁻ + HF ⇌ [TiOF₃(OH)]²⁻ + H₂O.", "ωB97M-V": 7.2, "PBE0-D3(BJ)": 6.1, "r²SCAN-D4": 5.9, "CCSD(T)": 6.6}, {"member": "n = 4", "note": "[TiOF₃(OH)]²⁻ + HF ⇌ [TiOF₄]²⁻ + H₂O.", "ωB97M-V": 6.0, "PBE0-D3(BJ)": 5.5, "r²SCAN-D4": 4.4, "CCSD(T)": 5.5}, {"member": "n = 5", "note": "[TiOF₄]²⁻ + HF ⇌ [TiF₅(OH)]²⁻.", "ωB97M-V": 6.9, "PBE0-D3(BJ)": 4.6, "r²SCAN-D4": 5.8, "CCSD(T)": 2.4}, {"member": "n = 6", "note": "[TiF₅(OH)]²⁻ + HF ⇌ [TiF₆]²⁻ + H₂O.", "ωB97M-V": 6.2, "PBE0-D3(BJ)": 5.6, "r²SCAN-D4": 4.9, "CCSD(T)": 5.9}], "agreement": {"margin": 0.5, "all methods": {"on_each_member's_sign": {"agree": 6, "disagree": 0}, "on_each_pair's_order": {"agree": 9, "disagree": 2, "too_close_to_tell": 4}}, "PBE0-D3(BJ) against ωB97M-V": {"on_each_member's_sign": {"agree": 6, "disagree": 0}, "on_each_pair's_order": {"agree": 9, "disagree": 2, "too_close_to_tell": 4}, "mean_difference": -1.02, "mean_absolute_difference_as_percent_of_the_mean_size": 13.9, "mean_absolute_difference_in_changes_between_members_as_percent_of_their_mean_size": 57.1}, "r²SCAN-D4 against ωB97M-V": {"on_each_member's_sign": {"agree": 6, "disagree": 0}, "on_each_pair's_order": {"agree": 12, "disagree": 0, "too_close_to_tell": 3}, "mean_difference": -1.33, "mean_absolute_difference_as_percent_of_the_mean_size": 18.2, "mean_absolute_difference_in_changes_between_members_as_percent_of_their_mean_size": 12.4}, "CCSD(T) against ωB97M-V": {"on_each_member's_sign": {"agree": 6, "disagree": 0}, "on_each_pair's_order": {"agree": 10, "disagree": 2, "too_close_to_tell": 3}, "mean_difference": -1.13, "mean_absolute_difference_as_percent_of_the_mean_size": 15.5, "mean_absolute_difference_in_changes_between_members_as_percent_of_their_mean_size": 95.6}}}, {"quantity": "log₁₀ K of exchange, with no outer waters", "methods_and_checks": ["Single points in def2-TZVPD and SMD water, with any CCSD(T) in a local approximation (DLPNO) and near its basis limit, on B3LYP-D4's structures and vibrations of the lowest forms that a learned potential proposed, at 25 °C. Each species' form was chosen by ωB97M-V, allowing for outer waters, and so needn't be its lowest without them, or in another method. We found too few measured constants of this sort to check it. As a rough guide, this is the check of our binding constants. Against 553 binding constants that were measured, or follow from measured constants, ωB97M-V's values with no outer waters were 9.3 powers of ten off on average (185% of their mean size), with a mean error of +9.3.", "The local approximation can err more for a metal's oxo ions than for other species. On seven such reactions it was within 0.04 eV of canonical CCSD(T) for four, and off by 1.0, 2.2 and 2.3 powers of ten for the rest, the last being for HMnO₄'s pKa with no outer waters, which it puts at −2.0 against the canonical −4.3 (about 50% off)."], "members": [{"member": "n = 1", "note": "[TiO(OH)₄]²⁻ + HF ⇌ [TiOF(OH)₃]²⁻ + H₂O.", "ωB97M-V": 13.1, "PBE0-D3(BJ)": 13.1, "r²SCAN-D4": 13.5, "LC-ωPBE-D3(BJ)": 13.6, "CCSD(T)": 12.7}, {"member": "n = 2", "note": "[TiOF(OH)₃]²⁻ + HF ⇌ [TiOF₂(OH)₂]²⁻ + H₂O.", "ωB97M-V": 12.1, "PBE0-D3(BJ)": 12.0, "r²SCAN-D4": 12.4, "LC-ωPBE-D3(BJ)": 12.7, "CCSD(T)": 11.5}, {"member": "n = 3", "note": "[TiOF₂(OH)₂]²⁻ + HF ⇌ [TiOF₃(OH)]²⁻ + H₂O.", "ωB97M-V": 12.2, "PBE0-D3(BJ)": 12.1, "r²SCAN-D4": 12.5, "LC-ωPBE-D3(BJ)": 12.7, "CCSD(T)": 11.6}, {"member": "n = 4", "note": "[TiOF₃(OH)]²⁻ + HF ⇌ [TiOF₄]²⁻ + H₂O.", "ωB97M-V": 11.2, "PBE0-D3(BJ)": 11.1, "r²SCAN-D4": 11.5, "LC-ωPBE-D3(BJ)": 11.7, "CCSD(T)": 10.6}, {"member": "n = 5", "note": "[TiOF₄]²⁻ + HF ⇌ [TiF₅(OH)]²⁻.", "ωB97M-V": 9.1, "PBE0-D3(BJ)": 8.2, "r²SCAN-D4": 10.5, "LC-ωPBE-D3(BJ)": 7.9, "CCSD(T)": 4.6}, {"member": "n = 6", "note": "[TiF₅(OH)]²⁻ + HF ⇌ [TiF₆]²⁻ + H₂O.", "ωB97M-V": 11.0, "PBE0-D3(BJ)": 11.0, "r²SCAN-D4": 11.5, "LC-ωPBE-D3(BJ)": 11.6, "CCSD(T)": 10.6}], "agreement": {"margin": 0.5, "all methods": {"on_each_member's_sign": {"agree": 6, "disagree": 0}, "on_each_pair's_order": {"agree": 13, "disagree": 0, "too_close_to_tell": 2}}, "PBE0-D3(BJ) against ωB97M-V": {"on_each_member's_sign": {"agree": 6, "disagree": 0}, "on_each_pair's_order": {"agree": 13, "disagree": 0, "too_close_to_tell": 2}, "mean_difference": -0.2, "mean_absolute_difference_as_percent_of_the_mean_size": 1.7, "mean_absolute_difference_in_changes_between_members_as_percent_of_their_mean_size": 19.6}, "r²SCAN-D4 against ωB97M-V": {"on_each_member's_sign": {"agree": 6, "disagree": 0}, "on_each_pair's_order": {"agree": 13, "disagree": 0, "too_close_to_tell": 2}, "mean_difference": 0.533, "mean_absolute_difference_as_percent_of_the_mean_size": 4.7, "mean_absolute_difference_in_changes_between_members_as_percent_of_their_mean_size": 25.3}, "LC-ωPBE-D3(BJ) against ωB97M-V": {"on_each_member's_sign": {"agree": 6, "disagree": 0}, "on_each_pair's_order": {"agree": 13, "disagree": 0, "too_close_to_tell": 2}, "mean_difference": 0.25, "mean_absolute_difference_as_percent_of_the_mean_size": 5.7, "mean_absolute_difference_in_changes_between_members_as_percent_of_their_mean_size": 38.0}, "CCSD(T) against ωB97M-V": {"on_each_member's_sign": {"agree": 6, "disagree": 0}, "on_each_pair's_order": {"agree": 13, "disagree": 0, "too_close_to_tell": 2}, "mean_difference": -1.18, "mean_absolute_difference_as_percent_of_the_mean_size": 10.3, "mean_absolute_difference_in_changes_between_members_as_percent_of_their_mean_size": 86.1}}}, {"quantity": "the product's shortest bond from the centre to that ligand, in Å", "methods_and_checks": ["B3LYP-D4 in C-PCM water, with no outer waters. Each species' form was chosen by ωB97M-V, allowing for outer waters, and so needn't be its lowest without them, or in another method."], "members": [{"member": "n = 1", "note": "In [TiOF(OH)₃]²⁻.", "B3LYP-D4": 1.942}, {"member": "n = 2", "note": "In [TiOF₂(OH)₂]²⁻.", "B3LYP-D4": 1.924}, {"member": "n = 3", "note": "In [TiOF₃(OH)]²⁻.", "B3LYP-D4": 1.919}, {"member": "n = 4", "note": "In [TiOF₄]²⁻.", "B3LYP-D4": 1.914}, {"member": "n = 5", "note": "In [TiF₅(OH)]²⁻.", "B3LYP-D4": 1.882}, {"member": "n = 6", "note": "In [TiF₆]²⁻.", "B3LYP-D4": 1.883}]}]}